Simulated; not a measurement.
{"material": "ZrO2 with Gd on 18.8% of the cation sites and compensating vacancies on 4.69% of the O sites, stress-free", "wanted": "its permittivity, stiffness and piezoelectric constants", "series": ["Fluorite oxides with 6 Gd on cation sites and 3 anion vacancies, in a cell of 32 formula units, stress-free: the host changes", "ZrO2 with 6 X on cation sites and 3 anion vacancies, in a cell of 32 formula units, stress-free: the element X changes", "ZrO2 with 2n Gd on cation sites and n anion vacancies, in a cell of 32 formula units, stress-free: the number n changes"], "method": "Plane-wave PAW DFT in our DFT code, at 0 K, in a neutral periodic cell of 32 formula units, Zr26Gd6O61, with a smooth cutoff centred at 570 eV (510 in HSE06). Structures were searched with the learned potential PET-MAD, and relaxed on the forces of r²SCAN+rVV10. The cations are in one fixed quasi-random arrangement. Vacancies and guest anions are on the lowest sites that a search of each stress-free phase found. The search for the tetragonal phase leans against forms in which Hf and Zr lose their eighth bond, so such a form can lie lower. The cell's edges are relaxed and its angles held, but for the monoclinic one. The 4f shell of Gd is held in the core. Values in r²SCAN, PBEsol, LDA and HSE06 are each relaxed again in that functional, on its own lattice. Gaps are between the last filled and the first empty level on four k-points that include Γ, after a search for lower electronic states. Optical permittivities and Born charges are by perturbation theory, on k-points that our DFT code refines. The ions' harmonic response, the stiffness and the Berry phases are by finite differences on the k-point (¼, ¼, ¼), and in HSE06 on those four points.", "definitions": "Permittivities are relative and at fixed strain, stiffnesses are at fixed field, and piezoelectric constants are the proper ones. All are those of one domain, with no part from moving walls, hopping defects or a change of phase. Axes 1, 2 and 3 are x, y and z, which lie along or near each cell's a, b and c. In the polar phase a is the long axis, and c points along the polarisation as counted from the fluorite structure. The tetragonal phase has a cell like the fluorite's, and its fourfold axis is that of its largest shift, which is usually a. d33f is along c, with the plane across it clamped. A mean is a third of the trace. The effective polar frequency is that at which one vibration with all the Born charges' strength would give the ions' part of the permittivity. The shifts are means along axis 3, for a field or a strain along it, and linearity is tested only there. Coordinations are Hoppe's effective ones.", "known_errors": ["Mean errors of r²SCAN+rVV10 against measurements at room temperature, with marks that were set beforehand: monoclinic and polar fluorites' static permittivity, 17% on 4 values (mark 25%); bulk yttria-stabilised zirconia's static permittivity, 21% on 4 values (mark 20%) and 44% on 1 change with doping, which misses; doped tetragonal and cubic films' static permittivity, 41% on 6 values (mark 25%), which misses; yttria-stabilised zirconia's optical permittivity, 9% on 1 value (mark 10%).", "For HfO2 and its alloys alone, the sizes were off by these amounts: static permittivity −31 to +145% (8 values).", "For ZrO2 and its alloys alone, the sizes were off by these amounts: static permittivity −11 to +27% (6 values); optical permittivity +9% (1 value).", "Laboratories differ by up to about half on these permittivities. Stiffnesses, piezoelectric constants, strained films and uncompensated vacancies weren't checked against measurements.", "Against denser k-meshes, in one or two doped cells, the semilocal permittivities, stiffnesses and e33 moved by 0.2% at most, and the shears' e by under 2%, but the one k-point splits tetragonal HfO2's two equal principal values by up to 6%.", "In 16 polar cells VASP, along our DFT code's patterns of shifts, differed on average by 2.9% in the ions' part of ε33, 3.7% in e33 and 0.6% in C33.", "In 3 doped hafnias, the standard deviation between two or three quasi-random arrangements was 0 to 2% in the monoclinic phase's mean static permittivity, 1 to 5% in the polar one's, 18 to 39% in the tetragonal one's and 7 to 43% in e33.", "In 5 doped zirconias, the standard deviation between two or three quasi-random arrangements was 0 to 1% in the monoclinic phase's mean static permittivity, 1 to 10% in the polar one's, 2 to 7% in the tetragonal one's and 3 to 32% in e33."], "doubts": ["Some of these results are doubtful; see the notes after them."], "phases": {"polar orthorhombic (Pca2₁)": {"mean_static_permittivity": {"r²SCAN+rVV10": 28.5, "r²SCAN": 28.5, "PBEsol": 29.5, "LDA": 32.6, "HSE06": 27.4}, "static_permittivity_11_22_33": {"r²SCAN+rVV10": [25.1, 26.5, 33.8], "r²SCAN": [24.4, 27.5, 33.8], "PBEsol": [24.8, 28.4, 35.3], "LDA": [23.9, 27.5, 46.3], "HSE06": [23.8, 26.5, 32.1]}, "mean_optical_permittivity": {"r²SCAN+rVV10": 4.85, "r²SCAN": 4.82, "PBEsol": 5.27, "LDA": 5.27, "HSE06": 4.5}, "e33_C_per_m2": {"r²SCAN+rVV10": -0.4, "r²SCAN": -0.28, "PBEsol": -0.27, "LDA": 0.09, "HSE06": -0.17}, "e31_C_per_m2": {"r²SCAN+rVV10": 0.18, "r²SCAN": -0.08, "PBEsol": 0.4, "LDA": 2.62, "HSE06": -0.11}, "e32_C_per_m2": {"r²SCAN+rVV10": -0.5, "r²SCAN": -0.48, "PBEsol": -0.28, "LDA": 0.25, "HSE06": -0.4}, "e15_C_per_m2": {"r²SCAN+rVV10": 0.11, "r²SCAN": 0.12, "PBEsol": 0.19, "LDA": 0.29, "HSE06": 0.08}, "e24_C_per_m2": {"r²SCAN+rVV10": 0.75, "r²SCAN": 0.75, "PBEsol": 0.8, "LDA": 0.94, "HSE06": 0.69}, "d33_pm_per_V": {"r²SCAN+rVV10": -1.1, "r²SCAN": -0.5, "PBEsol": -1.1, "LDA": -2.4, "HSE06": -0.2}, "d31_pm_per_V": {"r²SCAN+rVV10": 2.3, "r²SCAN": 0.9, "PBEsol": 2.8, "LDA": 12.4, "HSE06": 0.6}, "d32_pm_per_V": {"r²SCAN+rVV10": -1.9, "r²SCAN": -1.5, "PBEsol": -1.3, "LDA": -2.5, "HSE06": -1.2}, "d15_pm_per_V": {"r²SCAN+rVV10": 2.3, "r²SCAN": 2.7, "PBEsol": 4.3, "LDA": 5.8, "HSE06": 2.0}, "d24_pm_per_V": {"r²SCAN+rVV10": 11.9, "r²SCAN": 12.2, "PBEsol": 13.7, "LDA": 15.7, "HSE06": 11.1}, "d33f_pm_per_V": {"r²SCAN+rVV10": -1.14, "r²SCAN": -0.81, "PBEsol": -0.82, "LDA": 0.06, "HSE06": -0.49}, "C11_C22_C33_GPa": {"r²SCAN+rVV10": [303, 369, 359], "r²SCAN": [294, 362, 358], "PBEsol": [299, 357, 354], "LDA": [296, 384, 378], "HSE06": [292, 369, 367]}, "C23_C13_C12_GPa": {"r²SCAN+rVV10": [133, 96, 131], "r²SCAN": [127, 93, 122], "PBEsol": [128, 101, 124], "LDA": [141, 108, 131], "HSE06": [127, 89, 118]}, "C44_C55_C66_GPa": {"r²SCAN+rVV10": [65, 56, 72], "r²SCAN": [64, 53, 71], "PBEsol": [61, 53, 69], "LDA": [62, 57, 70], "HSE06": [66, 53, 72]}, "Hill_bulk_and_shear_moduli_GPa": {"r²SCAN+rVV10": [193, 79], "r²SCAN": [187, 78], "PBEsol": [189, 76], "LDA": [198, 79], "HSE06": [186, 80]}, "gap_eV": {"r²SCAN+rVV10": 3.91, "r²SCAN": 3.94, "PBEsol": 3.48, "LDA": 3.48, "HSE06": 5.02}, "lattice_constants_A": {"r²SCAN+rVV10": [5.253, 5.145, 5.175], "r²SCAN": [5.273, 5.155, 5.188], "PBEsol": [5.239, 5.131, 5.163], "LDA": [5.187, 5.095, 5.124], "HSE06": [5.259, 5.141, 5.174]}, "what_explains_them_in_r²SCAN+rVV10": {"volume_per_cation_site_A3": 34.97, "density_g_per_cm3": 6.368, "by_element": {"Gd": {"coordination": 6.4, "bond_A": 2.31, "bader_charge_e": 2.19, "mean_born_charge_e": 4.0, "shift_against_O_pm_per_MV_per_cm": 1.52, "shift_against_O_pm_per_percent_of_strain": -1.51}, "Zr": {"coordination": 6.5, "bond_A": 2.144, "bader_charge_e": 2.68, "mean_born_charge_e": 5.3, "shift_against_O_pm_per_MV_per_cm": 1.31, "shift_against_O_pm_per_percent_of_strain": 12.39}, "O": {"coordination": 3.4, "bond_A": 2.164, "bader_charge_e": -1.36, "mean_born_charge_e": -2.65}}, "largest_shear_stress_that_the_held_shape_leaves_GPa": 0.5, "anions'_mean_polar_shift_A": 0.189, "vacancies'_and_guest_anions'_sites": [{"what": "anion vacancy", "bonded_sites": ["Gd", "Gd", "Zr"], "nearest_dopant_A": 2.1, "nearest_vacancy_A": 2.9}, {"what": "anion vacancy", "bonded_sites": ["Gd", "Gd", "Zr"], "nearest_dopant_A": 2.1, "nearest_vacancy_A": 2.9}, {"what": "anion vacancy", "bonded_sites": ["Zr", "Zr", "Zr"], "nearest_dopant_A": 4.3, "nearest_vacancy_A": 5.2}], "effective_polar_frequency_per_cm": 264, "ions'_part_of_the_permittivity_33": {"linear": 29.0, "between fields of ±1 MV/cm": 29.3}, "with_the_ions_clamped": {"e33_C_per_m2": 0.42, "C33_GPa": 412}, "ions'_part_of_e33_C_per_m2": {"linear": -0.82, "between strains of ±0.5%": 16.22}}}, "tetragonal (P4₂/nmc)": {"mean_static_permittivity": {"r²SCAN+rVV10": 35.3, "r²SCAN": 34.9, "PBEsol": 36.9, "LDA": 31.6, "HSE06": 33.4}, "static_permittivity's_principal_values": {"r²SCAN+rVV10": [31.3, 36.6, 38.2], "r²SCAN": [30.7, 36.0, 37.9], "PBEsol": [34.4, 37.0, 39.4], "LDA": [29.2, 31.4, 34.3], "HSE06": [29.6, 33.5, 37.3]}, "mean_optical_permittivity": {"r²SCAN+rVV10": 4.91, "r²SCAN": 4.87, "PBEsol": 5.34, "LDA": 5.34, "HSE06": 4.54}, "Hill_bulk_and_shear_moduli_GPa": {"r²SCAN+rVV10": [181, 59]}, "gap_eV": {"r²SCAN+rVV10": 4.25, "r²SCAN": 4.25, "PBEsol": 3.76, "LDA": 3.74, "HSE06": 5.4}, "lattice_constants_A": {"r²SCAN+rVV10": [5.163, 5.155, 5.163], "r²SCAN": [5.18, 5.172, 5.181], "PBEsol": [5.146, 5.138, 5.146], "LDA": [5.099, 5.095, 5.101], "HSE06": [5.165, 5.158, 5.167]}, "share_of_Hf_and_Zr_with_eight_bonds_of_those_that_vacancies_allow": {"r²SCAN+rVV10": 0.74, "r²SCAN": 0.49, "PBEsol": 0.68, "LDA": 0.74, "HSE06": 0.49}, "note": "In r²SCAN+rVV10 it's nearer to the cubic phase than to the tetragonal one.", "what_explains_them_in_r²SCAN+rVV10": {"volume_per_cation_site_A3": 34.35, "density_g_per_cm3": 6.482, "by_element": {"Gd": {"coordination": 7.8, "bond_A": 2.351, "bader_charge_e": 2.22, "mean_born_charge_e": 4.04, "shift_against_O_pm_per_MV_per_cm": 1.16}, "Zr": {"coordination": 6.7, "bond_A": 2.157, "bader_charge_e": 2.69, "mean_born_charge_e": 5.37, "shift_against_O_pm_per_MV_per_cm": 1.26}, "O": {"coordination": 3.5, "bond_A": 2.184, "bader_charge_e": -1.36, "mean_born_charge_e": -2.69}}, "largest_shear_stress_that_the_held_shape_leaves_GPa": 0.4, "anions'_mean_tetragonal_shift_along_a_b_c_A": [0.08, 0.09, 0.08], "vacancies'_and_guest_anions'_sites": [{"what": "anion vacancy", "bonded_sites": ["Zr", "Zr", "Zr", "Zr"], "nearest_dopant_A": 4.3, "nearest_vacancy_A": 5.8}, {"what": "anion vacancy", "bonded_sites": ["Zr", "Zr", "Zr", "Zr"], "nearest_dopant_A": 4.3, "nearest_vacancy_A": 5.8}, {"what": "anion vacancy", "bonded_sites": ["Zr", "Zr", "Zr", "Zr"], "nearest_dopant_A": 4.3, "nearest_vacancy_A": 5.8}], "effective_polar_frequency_per_cm": 235, "ions'_part_of_the_permittivity_33": {"linear": 30.6, "between fields of ±1 MV/cm": 31.2}}}, "monoclinic (P2₁/c)": {"mean_static_permittivity": {"r²SCAN+rVV10": 19.1, "r²SCAN": 19.6, "PBEsol": 19.9, "LDA": 18.7, "HSE06": 18.9}, "static_permittivity's_principal_values": {"r²SCAN+rVV10": [16.8, 19.7, 20.8], "r²SCAN": [17.2, 20.2, 21.3], "PBEsol": [17.6, 20.5, 21.8], "LDA": [16.6, 19.2, 20.4], "HSE06": [16.8, 19.5, 20.5]}, "mean_optical_permittivity": {"r²SCAN+rVV10": 4.67, "r²SCAN": 4.64, "PBEsol": 5.06, "LDA": 5.06, "HSE06": 4.32}, "Hill_bulk_and_shear_moduli_GPa": {"r²SCAN+rVV10": [174, 79]}, "gap_eV": {"r²SCAN+rVV10": 4.08, "r²SCAN": 4.11, "PBEsol": 3.62, "LDA": 3.59, "HSE06": 5.26}, "lattice_constants_A": {"r²SCAN+rVV10": [5.351, 5.217, 5.246], "r²SCAN": [5.374, 5.234, 5.257], "PBEsol": [5.342, 5.209, 5.237], "LDA": [5.291, 5.168, 5.196], "HSE06": [5.366, 5.229, 5.241]}, "what_explains_them_in_r²SCAN+rVV10": {"angles_deg": [90.0, 90.0, 98.3], "volume_per_cation_site_A3": 36.24, "density_g_per_cm3": 6.145, "by_element": {"Gd": {"coordination": 6.6, "bond_A": 2.314, "bader_charge_e": 2.2, "mean_born_charge_e": 3.97, "shift_against_O_pm_per_MV_per_cm": 0.61}, "Zr": {"coordination": 6.4, "bond_A": 2.133, "bader_charge_e": 2.67, "mean_born_charge_e": 5.21, "shift_against_O_pm_per_MV_per_cm": 0.6}, "O": {"coordination": 3.3, "bond_A": 2.155, "bader_charge_e": -1.35, "mean_born_charge_e": -2.61}}, "largest_shear_stress_that_the_held_shape_leaves_GPa": 0.9, "vacancies'_and_guest_anions'_sites": [{"what": "anion vacancy", "bonded_sites": ["Gd", "Gd", "Zr"], "nearest_dopant_A": 2.1, "nearest_vacancy_A": 5.6}, {"what": "anion vacancy", "bonded_sites": ["Zr", "Zr", "Zr"], "nearest_dopant_A": 3.8, "nearest_vacancy_A": 5.2}, {"what": "anion vacancy", "bonded_sites": ["Zr", "Zr", "Zr"], "nearest_dopant_A": 3.6, "nearest_vacancy_A": 5.2}], "effective_polar_frequency_per_cm": 332, "ions'_part_of_the_permittivity_33": {"linear": 14.9, "between fields of ±1 MV/cm": 14.9}}}}, "changes": {"from": "ZrO2, stress-free", "the polar phase's mean static permittivity": {"r²SCAN+rVV10": 3.5, "r²SCAN": 2.7, "PBEsol": 3.1, "LDA": 8.1, "HSE06": 2.6, "methods_agree_on_the_sign": "yes"}, "the polar phase's e33, in C/m²": {"r²SCAN+rVV10": 1.26, "r²SCAN": 1.2, "PBEsol": 1.29, "LDA": 1.87, "HSE06": 1.24, "methods_agree_on_the_sign": "yes"}, "the polar phase's d33 with its plane clamped, in pm/V": {"r²SCAN+rVV10": 3.29, "r²SCAN": 3.09, "PBEsol": 3.47, "LDA": 4.82, "HSE06": 3.07, "methods_agree_on_the_sign": "yes"}, "the tetragonal phase's mean static permittivity": {"r²SCAN+rVV10": -13.4, "r²SCAN": -21.9, "PBEsol": -14.6, "LDA": -8.6, "HSE06": -18.9, "methods_agree_on_the_sign": "yes"}, "the monoclinic phase's mean static permittivity": {"r²SCAN+rVV10": -0.7, "r²SCAN": -0.5, "PBEsol": -0.7, "LDA": -0.8, "HSE06": -0.3, "methods_agree_on_the_sign": "yes"}}, "r²SCAN+rVV10_structure_of_the_polar_phase": {"cell_A": [[10.507, 0.0, 0.0], [0.0, 10.29, 0.0], [0.0, 0.0, 10.35]], "fractional_positions": {"Gd": "0.9877 0.0048 0.9978; 0.7621 0.4736 0.7564; 0.4830 0.7705 0.7407; 0.4948 0.4876 0.4834; 0.4938 0.2440 0.2454; 0.2691 0.4907 0.7442", "Zr": "0.9930 0.9937 0.5120; 0.0167 0.7497 0.7539; 0.0192 0.7608 0.2545; 0.9828 0.4925 0.0055; 0.9824 0.4870 0.5061; 0.0203 0.2561 0.7575; 0.0081 0.2587 0.2521; 0.7592 0.9889 0.7439; 0.7697 0.9953 0.2573; 0.7432 0.7721 0.0147; 0.7637 0.7518 0.4838; 0.7584 0.4864 0.2550; 0.7327 0.2571 0.0073; 0.7355 0.2482 0.4991; 0.4883 0.9920 0.9946; 0.5135 0.9892 0.4841; 0.5133 0.7566 0.2405; 0.4901 0.4902 0.9997; 0.5131 0.2490 0.7567; 0.2436 0.9948 0.7591; 0.2639 0.9942 0.2576; 0.2305 0.7615 0.0033; 0.2396 0.7657 0.5002; 0.2596 0.5046 0.2400; 0.2348 0.2685 0.0100; 0.2337 0.2640 0.4851", "O": "0.8547 0.8488 0.8675; 0.8965 0.8514 0.6199; 0.8788 0.8670 0.3749; 0.8803 0.8556 0.1327; 0.9267 0.5949 0.8377; 0.8134 0.5906 0.5801; 0.9167 0.6099 0.3415; 0.8163 0.5971 0.0784; 0.8758 0.3396 0.8863; 0.8876 0.3437 0.6254; 0.8620 0.3627 0.3805; 0.8815 0.3673 0.1328; 0.9260 0.0873 0.8011; 0.8245 0.0833 0.5731; 0.9204 0.1069 0.3469; 0.8219 0.1101 0.1051; 0.6146 0.8797 0.8777; 0.6426 0.8464 0.6127; 0.6284 0.8713 0.3667; 0.6374 0.9006 0.1264; 0.6588 0.6300 0.3586; 0.5774 0.6615 0.0717; 0.6152 0.3727 0.8836; 0.6315 0.3654 0.6211; 0.6269 0.3681 0.3675; 0.6323 0.3971 0.1228; 0.6811 0.1410 0.8398; 0.5823 0.1186 0.6092; 0.6508 0.1170 0.3591; 0.5737 0.1496 0.0684; 0.3508 0.8677 0.8790; 0.3728 0.9182 0.6123; 0.3753 0.8564 0.3680; 0.3882 0.8654 0.1224; 0.4898 0.5754 0.8168; 0.3642 0.6401 0.5858; 0.4245 0.5982 0.3001; 0.3233 0.6010 0.0608; 0.3709 0.3511 0.8780; 0.3799 0.3219 0.6158; 0.3495 0.3771 0.3691; 0.3737 0.3722 0.1200; 0.4170 0.0919 0.8281; 0.3880 0.1106 0.3954; 0.3322 0.1100 0.1087; 0.1117 0.8868 0.8710; 0.1363 0.8775 0.6298; 0.1202 0.8979 0.3817; 0.1395 0.8923 0.1346; 0.1830 0.6626 0.8347; 0.0844 0.6404 0.5842; 0.1783 0.6613 0.3347; 0.0700 0.6564 0.0881; 0.1141 0.3896 0.8796; 0.1274 0.3789 0.6179; 0.1077 0.3939 0.3743; 0.1295 0.4035 0.1255; 0.1690 0.1481 0.8549; 0.1215 0.1263 0.6013; 0.1648 0.1549 0.3310; 0.0773 0.1713 0.0916"}}, "notes_on_the_results": {"doubts": ["In every method the polar cell lies 34 to 40% of the way from the pure phase to the tetragonal phase, so its piezoelectric constants can be far from an undistorted one's.", "Of two searches for the stress-free polar phase, before any neutral vacancy was added, the less distorted cell was kept, which lay 34% of the way to another phase or variant. The other, at 42%, was 13 meV per formula unit lower in r²SCAN+rVV10.", "The polar phase's ions don't respond linearly to strains of ±0.5% in r²SCAN+rVV10, so its linear values may hold only for much smaller ones.", "The methods disagree widely on the polar phase's e33, in C/m²: from -0.4 to 0.09.", "In every method the tetragonal cell has distorted with the cell's own period, and only 49 to 74% of the Hf and Zr that could have eight bonds keep them. That can halve its permittivity."]}, "run_times": ["one phase's search with PET-MAD, and its r²SCAN+rVV10 relaxations in our DFT code, 3 runs (93 atoms): 1,645 to 2,967 s each on 4 vCPUs (AMD EPYC).", "one phase's search with PET-MAD, and its r²SCAN+rVV10 relaxations in our DFT code, 3 runs (93 atoms): 3,472 to 7,853 s each on 8 vCPUs (AMD EPYC).", "r²SCAN+rVV10 relaxations and responses to fields and strains, for 3 phases, in our DFT code (93 atoms): 3,384 s on 16 vCPUs (AMD EPYC).", "the phases relaxed again in r²SCAN, in our DFT code, with steps from PET-MAD (93 atoms): 167 s on 8 vCPUs (AMD EPYC).", "r²SCAN relaxations and responses to fields and strains, for 3 phases, in our DFT code (93 atoms): 4,436 s on 16 vCPUs (Intel Xeon).", "the phases relaxed again in PBEsol, in our DFT code, with steps from PET-MAD (93 atoms): 177 s on 8 vCPUs (AMD EPYC).", "PBEsol relaxations and responses to fields and strains, for 3 phases, in our DFT code (93 atoms): 983 s on 16 vCPUs (AMD EPYC).", "the phases relaxed again in LDA, in our DFT code, with steps from PET-MAD (93 atoms): 147 s on 8 vCPUs (AMD EPYC).", "LDA relaxations and responses to fields and strains, for 3 phases, in our DFT code (93 atoms): 1,080 s on 16 vCPUs (AMD EPYC).", "HSE06 relaxations and responses to fields and strains, for 3 phases, in our DFT code (93 atoms): 400 s on one H200."]}